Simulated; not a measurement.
{"formula": "Sr3SnO", "space_group": "Pm-3m", "property": "Mössbauer parameters", "of": {"nucleus": "119Sn"}, "method": {"name": "r²SCAN+rVV10", "program": "dft", "known_error": "In our tests its isomer shifts missed 27 measured ones by 0.12 mm/s on average, and its splittings were typically a quarter off, and too large for tin(II)."}, "notes": ["The parameters are for atoms at rest.", "The isomer shift is against CaSnO₃ or SnO₂, from the density at the nucleus by a straight line that is fitted to measured shifts. How well it ranks similar crystals hasn't been tested.", "The values leave out spin–orbit coupling."], "caution": "The crystal's structure or ground state is in some doubt; see the notes after the results.", "structure": {"cell": {"a": 5.122}, "sites": [["Sr", "3c", 0, 0.5, 0.5], ["Sn", "1a", 0, 0, 0], ["O", "1b", 0.5, 0.5, 0.5]], "relaxed_in": "r²SCAN+rVV10", "starting_structure": "a calculated one from the Materials Project"}, "values": {"sites": {"Sn": {"isomer_shift_mm_per_s": 1.7, "quadrupole_splitting_mm_per_s": 0}}}, "measured": ["The measured isomer shift of its Sn atoms is 1.82 mm/s, against BaSnO₃, at 300 K, by Mössbauer spectroscopy, on a powder (Ikeda et al., arXiv:1911.12934, 2019)."], "ground_state": {"method": "r²SCAN+rVV10", "program": "dft", "energy_above_hull_meV_per_atom": 0, "magnetic_order": "none"}, "notes_on_the_results": {"notes": ["By Löwdin's projections, Sn's valence shell holds 1.27 s and 3.29 p electrons. These counts move charge from anions to cations, so they compare only between sites with like neighbours, and to about 0.03 electron. In a few test crystals an s electron was worth about +3.6 mm/s of shift, and a p electron −0.4.", "The remaining notes are on the crystal's structure and ground state.", "The ground state's bands, in r²SCAN+rVV10, touch or overlap only slightly, and that functional can close a real gap."]}, "run_times": {"this_property": ["r²SCAN+rVV10 single point with electric field gradients, 2 runs (5 atoms): 13 s (3,456 k-points) and 14 s (1,372 k-points) on 4 vCPUs (AMD EPYC).", "r²SCAN+rVV10 single point (5 atoms, 686 k-points): 6 s on 4 vCPUs (AMD EPYC).", "Together these used 2.2 vCPU-minutes."]}}